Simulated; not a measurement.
{"formula": "Mg2Co5AlB2", "space_group": "P4/mbm", "property": "magnetic ground state among collinear orders", "method": {"name": "r²SCAN", "program": "dft", "known_error": "On metals of V to Ni other than oxides and halides in our tests, it told rightly whether a magnet has a net moment or is an antiferromagnet in 82 of 96, made strong magnets' net moments 14% too large on average, and gave moments to 13 of 22 that have no magnetic order. Its competing phases and elements may have used any of our builds. Put on one zero, their energies agreed within 0.13 meV per atom in nine of ten, but about one magnetic run in fifty ended in another state."}, "notes": ["r²SCAN puts the magnetic metals Cr, Fe and Co too low in energy beside many of their compounds, so one that has been made can seem unstable, most of all where that element is among its competing phases."], "values": {"magnetic_order": "none", "kind_of_order_is_decided_in_this_method": true, "net_moment_μB_per_formula_unit": 0.0}, "structure": {"cell": {"a": 8.74, "c": 2.759}, "sites": [["Mg", "4g", 0.1771, 0.6771, 0], ["Co", "2c", 0, 0.5, 0.5], ["Co", "8j", 0.0687, 0.2211, 0.5], ["Al", "2a", 0, 0, 0], ["B", "4g", 0.3776, 0.8776, 0]], "relaxed_in": "r²SCAN", "starting_structure": "a calculated one from the Alexandria database"}, "ground_state": {"method": "r²SCAN", "program": "dft", "energy_above_hull_meV_per_atom": 19}, "notes_on_the_results": {"notes": ["No lower state came from starting with parallel or opposed spins. The first, coarse run had moments, which died in the relaxation."]}}